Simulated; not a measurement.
{"formula": "Sr10Bi3Sb3", "space_group": "P-62m", "property": "orbital make-up of the electronic states", "method": {"name": "r²SCAN+rVV10, with Löwdin's projections of the states", "program": "our DFT code", "known_error": "In our tests on 61 crystals, our DFT code and VASP agreed within 0.05 eV on a centre and 1 point on a share nine times in ten, but another choice of orbitals often changes a share by 10 to 60% of itself, and typically moves a centre by 0.1 eV, or by 0.3 for an early metal's d and 0.7 for a metal's p."}, "notes": ["Our DFT code projects the states on free atoms' orbitals, made orthogonal by Löwdin's method, and our own script averages over energy, so counts and shares are approximate.", "A shell's centre is the mean energy of the middle 80% of its filled states, over all its element's atoms, and its marks are the means around their 10% and 90% points. Its count includes its share of the bonds, so a formally empty shell has one too.", "Energies are from the Fermi level, and states are counted down to −17 eV. A shell may have gaps between its marks, so its centre is a mean and needn't be a level. Weight in a distant band can pull a mark far out, and the centre too.", "Densities of states are of both spins, and are converged to about 5%, except beside narrow peaks and in dips. Those at the Fermi level are averaged over about 0.1 eV, so beside a steep edge they take in its tail.", "The rest of the states lies in shells that aren't named, such as most elements' outer s, or in no orbital, as between the atoms. Most metals' empty p shells aren't projected on, so their neighbours' counts and shares take in part of that weight.", "The empty d shell of Sr is projected on for the shares, and not for the counts.", "The d shell of Sr is wide enough to take in part of the neighbours' states, so its weight at the Fermi level can be too high.", "These states are calculated without spin–orbit coupling, which would split Bi 6p and Sb 5p."], "caution": "The crystal's structure or ground state is in some doubt; see the notes after the results.", "structure": {"cell": {"a": 9.597, "c": 7.429}, "sites": [["Sr", "3f", 0.2523, 0, 0], ["Sr", "3g", 0.7472, 0, 0.5], ["Sr", "4h", "1/3", "2/3", 0.2526], ["Bi", "3f", 0.6096, 0, 0], ["Sb", "3g", 0.3898, 0, 0.5]], "relaxed_in": "r²SCAN+rVV10", "starting_structure": "a calculated one from the Alexandria database"}, "values": {"filled_shells": {"Bi 6s": {"electrons_per_atom": 1.8, "centre_eV": -10.82, "lower_mark_eV": -11.0, "upper_mark_eV": -10.3}, "Bi 6p": {"electrons_per_atom": 4.9, "centre_eV": -2.24, "lower_mark_eV": -3.4, "upper_mark_eV": -1.4}, "Sb 5s": {"electrons_per_atom": 1.8, "centre_eV": -9.18, "lower_mark_eV": -9.3, "upper_mark_eV": -8.5}, "Sb 5p": {"electrons_per_atom": 4.9, "centre_eV": -2.33, "lower_mark_eV": -3.4, "upper_mark_eV": -1.4}}, "states_at_the_fermi_level_per_eV_per_atom": 0.045, "mean_states_per_eV_per_atom_in_ranges_from_the_fermi_level": {"−1.5 to 0 eV": 0.3, "−0.3 to 0 eV": 0.074, "0 to 0.3 eV": 0.06, "0 to 1.5 eV": 0.58}, "shares_at_the_fermi_level_percent": {"Sr 4d": 75, "Bi 6p": 5, "Sb 5p": 5, "Sb 5s": 1, "Bi 6s": 1, "the rest": 14}, "states_at_the_fermi_level_per_eV_per_atom_of_its_element": {"Sr 4d": 0.054, "Bi 6s": 0.002, "Bi 6p": 0.012, "Sb 5s": 0.002, "Sb 5p": 0.011}}, "ground_state": {"method": "r²SCAN+rVV10", "program": "our DFT code", "energy_above_hull_meV_per_atom": 2, "magnetic_order": "ferromagnetic", "kind_of_order_is_decided_in_this_method": false}, "notes_on_the_results": {"notes": ["Within 1.5 eV of the Fermi level the density of states, per eV and atom and averaged over about 0.1 eV, is highest (1.19) at −1.45 eV. It stays above half of that from −2.73 to −1.27 eV, which reaches beyond those 1.5 eV. Within 1.5 eV of the Fermi level it is lowest (0.037) at +0.05 eV.", "The remaining notes are on the crystal's structure and ground state.", "The magnetic order is undecided, since a rougher run with opposed spins, which are slight within the atomic spheres, ended near or below parallel spins and wasn't followed up. DFT often gives a metal weak moments that the real one lacks, so this one's may not be real."]}, "run_times": {"this_property": ["Our DFT code, r²SCAN+rVV10 single point with density of states, 2 runs (16 atoms, 5×5×5 k-mesh, 576-point k-mesh for the density of states, spin-polarised): 1.8 min each on 16 vCPUs (AMD EPYC).", "Of these, the runs added for the analysis of the shells (methods run: r²SCAN+rVV10) used 29 vCPU-minutes.", "Of these, the runs added for the analysis of the Fermi level (methods run: r²SCAN+rVV10) used 29 vCPU-minutes.", "A calculation may also rest on runs that weren't added for it."]}}